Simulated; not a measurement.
{"formula": "Ca3Zn3In8", "space_group": "Immm", "property": "plasma frequency and Fermi velocity", "method": {"name": "r²SCAN", "program": "The DFT code and BoltzTraP2 26.3.1", "known_error": "In our tests on 28 metals, its plasma frequencies missed the measured ones by 13% in the median and were mostly too high, most of all in the magnets Fe and FeSn, at 1.7 and 2.6 times the measured."}, "notes": ["BoltzTraP2 interpolated the bands from 2022 irreducible k-points. The sums over the Fermi surface are at 300 K, without spin–orbit coupling. The plasma frequency is Drude's, unscreened. All electrons are taken to have one mean free path λ, which isn't calculated. Correlations that make electrons heavier are left out."], "structure": {"cell": {"a": 4.769, "b": 10.504, "c": 13.324}, "sites": [["Ca", "2a", 0, 0, 0], ["Ca", "4i", 0, 0, 0.2867], ["Zn", "2d", 0.5, 0, 0.5], ["Zn", "4h", 0, 0.1368, 0.5], ["In", "8l", 0, 0.2981, 0.1394], ["In", "8l", 0, 0.3596, 0.3646]], "relaxed_in": "r²SCAN", "starting_structure": "a calculated one from the Alexandria database"}, "values": {"plasma_frequency_eV": 4.26, "rms_fermi_velocity_1e5_m_per_s": 7.15, "resistivity_times_mean_free_path_1e-16_ohm_m2": 20.6, "lowest_plasma_frequency_eV": 4.18, "highest_plasma_frequency_eV": 4.33, "resistivity_times_mean_free_path_along_best_axis_1e-16_ohm_m2": 19.2, "resistivity_times_mean_free_path_along_worst_axis_1e-16_ohm_m2": 21.6}, "ground_state": {"method": "r²SCAN", "program": "dft", "energy_above_hull_meV_per_atom": 64, "magnetic_order": "none"}, "notes_on_the_results": {"notes": ["The plasma frequency is 4.33 eV along a, 4.29 along c and 4.18 along b, with a root mean square of 4.26. On their own k-mesh, these sums have 0.32 states per eV and atom at the Fermi level.", "The resistivity times λ is 19.2 × 10⁻¹⁶ Ω m² along a, 21.1 along b and 21.6 along c, with a harmonic mean of 20.6."]}, "run_times": {"this_property": ["r²SCAN single point with band energies, 9 runs (14 atoms, 135 k-points): from 8 s (bands at 54 k-points) to 1.7 min (bands at 2,022 k-points) on 16 vCPUs, summing to 6.1 min.", "BoltzTraP2, band interpolation and Boltzmann transport, 5 runs (14 atoms): from 5 s (6 bands, 54 irreducible k-points) to 23 s (7 bands, 2,022 irreducible k-points) on 4 vCPUs (Intel Xeon), summing to 52 s.", "Together these used 1.7 vCPU-hours."]}}